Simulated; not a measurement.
{"formula": "Ra2GdCu2CoO7", "space_group": "Pmmm", "property": "Bader charges", "method": {"name": "r²SCAN+U (U = 3 eV on Cu and 2.3 eV on Co), with Bader's analysis of the density", "program": "our DFT code", "known_error": "In our tests on over 100 crystals, our DFT code's and VASP's mean charges of an element differed by 0.01 e in the median, and by about 0.3 e at most, in perchlorates, where our DFT code's match a calculation with all the electrons."}, "notes": ["Sites are numbered by element in the order of the structure's list, and are given only where an element's atoms differ by 0.05 e or more.", "A Bader charge is not an oxidation state: in a salt it's usually smaller, and in an alloy it also counts how the atoms share the space.", "Our own script averages the atoms' charges, and gives any maximum of the density on a bond between two like atoms of a non-metal or metalloid to those atoms.", "The values leave out spin–orbit coupling.", "The remaining notes are on the crystal's structure and ground state.", "Nearly all the compounds of Ra from which the hull is built are copies of like elements' compounds, so a missing competing phase is likelier than usual.", "In our tests on ten oxides and oxychlorides of divalent Cu, the gap in r²SCAN with a U missed measured ones by 0.4 eV on average, and was from 1.0 too narrow to 0.4 too wide.", "r²SCAN+U can choose the wrong magnetic order, or give one to a crystal that really has none.", "Where Cu is beyond divalent, the gap and the moments can be false: r²SCAN with a U gave both to LaCuO₃, whose films are paramagnetic metals (Wang et al., arXiv:2504.07369, 2025)."], "values": {"mean_charges_e": {"Ra": 1.6, "Gd": 2.16, "Cu": 1.09, "Co": 1.33, "O": -1.27}, "charges_of_unlike_sites_e": {"O1": -1.21, "O2": -1.28, "O3": -1.28, "O4": -1.26}, "mean_basin_volumes_Å3": {"Ra": 24.9, "Gd": 13.6, "Cu": 10.2, "Co": 12.2, "O": 12.5}}, "structure": {"cell": {"a": 3.91, "b": 3.899, "c": 12.062}, "sites": [["Ra", "2q", 0, 0, 0.313], ["Gd", "1a", 0, 0, 0], ["Cu", "2t", 0.5, 0.5, 0.1347], ["Co", "1h", 0.5, 0.5, 0.5], ["O", "1d", 0.5, 0, 0.5], ["O", "2r", 0, 0.5, 0.121], ["O", "2s", 0.5, 0, 0.1199], ["O", "2t", 0.5, 0.5, 0.3514]], "relaxed_in": "r²SCAN+U (U = 3 eV on Cu and 2.3 eV on Co)", "starting_structure": "a guess, made by putting other elements into another crystal's structure, with its cell estimated from like compounds, by learned potentials and a fit to DFT's volumes"}, "ground_state": {"method": "r²SCAN+U", "program": "our DFT code", "energy_above_hull_meV_per_atom": 30, "magnetic_order": "antiferromagnetic"}, "run_times": {"this_property": ["Our DFT code, r²SCAN+U single point with Bader charges (26 atoms, 100 k-points, spin-polarised): 1.7 min on 16 vCPUs (AMD EPYC)."]}}